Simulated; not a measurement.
{"material": "amorphous Ba₂Y₂O₅ on InP", "family": "amorphous insulators on silicon, germanium and other cubic channels", "design": {"channel": "InP", "host": "Y", "guest": "Ba", "share": 0.5, "nitrogen": 0}, "what": "one periodic stack of amorphous Ba₂Y₂O₅ and InP(001), with two interfaces", "formula": "Ba28In48Y28O82P40", "method": "A stack is periodic, with two abrupt interfaces on InP(001), and has no native oxide, interlayer, hydrogen or fixed charge. Both of the channel's faces end in In. The insulator has just enough extra anions to take the electrons of the faces' cut bonds. The insulator was melted and quenched between the faces by the learned potential PET-MAD, with every mass set to 25 u, under restraints that keep the channel whole, its back bonds free of anions, the anions apart and the film unpolarised. Then r²SCAN relaxed it for up to about eight steps at one k-point, with the channel's inner planes held, and lined up the two sides by the potentials at their atoms. The insulator's edges are medians over 6 cells of the glass alone, which PET-MAD quenched and r²SCAN relaxed. They are from PBE0 with 1/ε∞ of exact exchange, in one snapshot of PET-MAD's zero-point and 300 K vibrations. The channel's edges are HSE06's at r²SCAN's lattice, with the valence edge raised as spin–orbit coupling raises r²SCAN's. The code is our DFT code, but for the channel's lattice and spin–orbit shift and the glass's ε∞, which are VASP's.", "check_against_measurements": {"summary": "This method failed its check, against internal photoemission from one group on 12 channels and photoemission from seven groups on silicon. Between channels, a change in the insulator's conduction edge over the channel's valence edge was 0.68 eV off (root mean square), where 0.5 was allowed and predicting no change gives 0.70. A change of insulator was 0.69 eV off for electrons, against 0.64, and 0.87 for holes, against 0.92. Without silica, both were about twice as far off as predicting no change. Against internal photoemission, the conduction edges of insulators other than silica lay 0.5 eV too low on silicon, on average, and 0.5 eV too high on germanium. Barriers for holes were 0.7 eV too high on average, and Al₂O₃'s and HfO₂'s on silicon 0.9 to 2.3 eV too high. Nine of the alloy channels weren't compared, SiGe among them. The channel's gap, which the barrier for electrons subtracts, is unchecked, as are the density, the permittivity and the bonds.", "properties": {}}, "caveats": ["The potential feels no long-range field, and it sets where the ions near the interface end up, and so the interface's dipole. Melting eight pairs again in r²SCAN moved their mean barriers by up to 0.7 eV, and the standard errors leave that out.", "A stack has a gap if r²SCAN gives it over 0.3 eV at its one k-point. The others are averaged in, and the mean is unsound if they are the majority.", "By our own rule, a cell is partly crystallised if its cations' strongest Bragg peak is over half a perfect crystal's. Glassy ones have 0.15 to 0.4 of it, and some lie between.", "The hybrid's gaps of these glasses can miss those of real films by about 2 eV either way. Silica's is 9.9 eV against a measured 8.9 (Afanas'ev and Stesmans, 2000)."], "this_stack": {"electron_barrier_ev": 2.14, "hole_barrier_ev": 1.044, "r2scan_gap_at_one_k_point_ev": 1.42}, "mean_of_all_stacks": {"electron_barrier_ev": 1.801, "hole_barrier_ev": 1.383, "percent_with_a_gap": 100.0}, "partly_crystallised": false, "strongest_bragg_peak_of_the_cations": 0.285, "mean_atom_of_the_channel_faces": {"bonds_to_insulator_anions": 2.25, "bonds_to_insulator_cations": 0.0, "bonds_along_the_face": 0.0, "share_with_under_four_bonds": 0.0}, "largest_force_left_ev_angstrom": 0.104, "quench_ps": 13.8, "structure_from_learned_potential": {"lattice_angstrom": [[11.81, 0.0, 0.0], [0.0, 11.81, 0.0], [0.0, 0.0, 35.844]], "sites_fractional": [["In", 0.9935, 0.9994, 0.4212], ["In", 0.2403, 0.2264, 0.4121], ["In", 0.0216, 0.5256, 0.4108], ["In", 0.2652, 0.7411, 0.417], ["In", 0.4791, 0.994, 0.4052], ["In", 0.7155, 0.2295, 0.4077], ["In", 0.4951, 0.5475, 0.4236], ["In", 0.7448, 0.7509, 0.4035], ["P", 0.1272, 0.3737, 0.3745], ["P", 0.3669, 0.1271, 0.3665], ["P", 0.1223, 0.8723, 0.3781], ["P", 0.3745, 0.6216, 0.3695], ["P", 0.6091, 0.3843, 0.3747], ["P", 0.8716, 0.1214, 0.3744], ["P", 0.6174, 0.8779, 0.3673], ["P", 0.8788, 0.6226, 0.3683], ["In", 0.9977, 0.2502, 0.3311], ["In", 0.2397, 0.9912, 0.3304], ["In", 0.0043, 0.7552, 0.3305], ["In", 0.2486, 0.496, 0.3296], ["In", 0.5017, 0.2547, 0.3292], ["In", 0.7512, 0.0013, 0.3289], ["In", 0.4958, 0.7461, 0.3279], ["In", 0.7455, 0.4939, 0.3303], ["P", 0.125, 0.125, 0.2883], ["P", 0.375, 0.375, 0.2883], ["P", 0.125, 0.625, 0.2883], ["P", 0.375, 0.875, 0.2883], ["P", 0.625, 0.125, 0.2883], ["P", 0.875, 0.375, 0.2883], ["P", 0.625, 0.625, 0.2883], ["P", 0.875, 0.875, 0.2883], ["In", 0.0, 0.0, 0.2471], ["In", 0.25, 0.25, 0.2471], ["In", 0.0, 0.5, 0.2471], ["In", 0.25, 0.75, 0.2471], ["In", 0.5, 0.0, 0.2471], ["In", 0.75, 0.25, 0.2471], ["In", 0.5, 0.5, 0.2471], ["In", 0.75, 0.75, 0.2471], ["P", 0.125, 0.375, 0.2059], ["P", 0.375, 0.125, 0.2059], ["P", 0.125, 0.875, 0.2059], ["P", 0.375, 0.625, 0.2059], ["P", 0.625, 0.375, 0.2059], ["P", 0.875, 0.125, 0.2059], ["P", 0.625, 0.875, 0.2059], ["P", 0.875, 0.625, 0.2059], ["In", 0.0, 0.25, 0.1647], ["In", 0.25, 0.0, 0.1647], ["In", 0.0, 0.75, 0.1647], ["In", 0.25, 0.5, 0.1647], ["In", 0.5, 0.25, 0.1647], ["In", 0.75, 0.0, 0.1647], ["In", 0.5, 0.75, 0.1647], ["In", 0.75, 0.5, 0.1647], ["P", 0.125, 0.125, 0.1236], ["P", 0.375, 0.375, 0.1236], ["P", 0.125, 0.625, 0.1236], ["P", 0.375, 0.875, 0.1236], ["P", 0.625, 0.125, 0.1236], ["P", 0.875, 0.375, 0.1236], ["P", 0.625, 0.625, 0.1236], ["P", 0.875, 0.875, 0.1236], ["In", 0.0024, 0.9957, 0.0823], ["In", 0.2506, 0.2513, 0.0806], ["In", 0.0052, 0.494, 0.0803], ["In", 0.2525, 0.7454, 0.0829], ["In", 0.4979, 0.0024, 0.0825], ["In", 0.7527, 0.2516, 0.0834], ["In", 0.4974, 0.5015, 0.0831], ["In", 0.7479, 0.757, 0.0833], ["P", 0.1395, 0.3767, 0.0332], ["P", 0.3771, 0.1247, 0.0389], ["P", 0.1261, 0.8656, 0.0409], ["P", 0.3732, 0.6201, 0.0408], ["P", 0.6269, 0.3772, 0.043], ["P", 0.8855, 0.1329, 0.0416], ["P", 0.626, 0.8834, 0.0404], ["P", 0.8766, 0.6326, 0.0439], ["In", 0.0385, 0.2178, 0.9981], ["In", 0.263, 0.9795, 0.0012], ["In", 0.0221, 0.721, 0.0007], ["In", 0.2818, 0.4994, 0.9879], ["In", 0.5034, 0.257, 0.0009], ["In", 0.7358, 0.0329, 0.0044], ["In", 0.4932, 0.7548, 0.0028], ["In", 0.7262, 0.5317, 0.0074], ["O", 0.4583, 0.2355, 0.7562], ["Y", 0.5505, 0.0117, 0.5471], ["O", 0.9608, 0.2704, 0.9471], ["Y", 0.3486, 0.9751, 0.6501], ["Y", 0.1214, 0.9731, 0.8509], ["Y", 0.0618, 0.2347, 0.8876], ["O", 0.242, 0.6821, 0.8812], ["O", 0.806, 0.9824, 0.9548], ["Ba", 0.416, 0.253, 0.6028], ["O", 0.1901, 0.5243, 0.8259], ["O", 0.6987, 0.5973, 0.5872], ["Y", 0.2659, 0.5015, 0.8835], ["O", 0.916, 0.0394, 0.4723], ["O", 0.7186, 0.9702, 0.8606], ["O", 0.232, 0.3261, 0.6346], ["Y", 0.4559, 0.0694, 0.7259], ["Y", 0.6506, 0.2566, 0.7631], ["Y", 0.3135, 0.2001, 0.7992], ["O", 0.8846, 0.7811, 0.5435], ["O", 0.7458, 0.8583, 0.6626], ["O", 0.9444, 0.2823, 0.8459], ["O", 0.3211, 0.4685, 0.7008], ["O", 0.7377, 0.4965, 0.6875], ["O", 0.7018, 0.1571, 0.8097], ["Y", 0.3369, 0.8828, 0.7763], ["Ba", 0.4068, 0.7037, 0.6999], ["O", 0.3373, 0.5737, 0.9399], ["Y", 0.2302, 0.2934, 0.6972], ["O", 0.8369, 0.4689, 0.9675], ["Ba", 0.2596, 0.5228, 0.6268], ["Y", 0.9983, 0.9761, 0.9421], ["Ba", 0.0033, 0.2327, 0.7707], ["O", 0.6501, 0.6295, 0.4325], ["O", 0.9641, 0.7907, 0.951], ["Y", 0.7408, 0.5188, 0.7563], ["O", 0.4157, 0.3693, 0.9682], ["O", 0.5938, 0.6689, 0.664], ["Y", 0.4732, 0.8005, 0.4835], ["O", 0.9812, 0.0307, 0.8098], ["O", 0.3794, 0.649, 0.4578], ["O", 0.9826, 0.0647, 0.8899], ["O", 0.4709, 0.0409, 0.6036], ["O", 0.2811, 0.561, 0.5501], ["O", 0.1473, 0.3852, 0.9104], ["O", 0.5792, 0.4419, 0.7611], ["O", 0.1262, 0.0783, 0.9757], ["O", 0.1313, 0.6348, 0.4414], ["O", 0.7758, 0.7021, 0.7423], ["O", 0.0596, 0.2313, 0.6982], ["Ba", 0.8649, 0.3212, 0.6749], ["Ba", 0.2532, 0.496, 0.4857], ["O", 0.9302, 0.9337, 0.716], ["O", 0.3845, 0.6962, 0.7869], ["Ba", 0.9359, 0.7087, 0.4813], ["O", 0.5338, 0.9553, 0.6789], ["O", 0.1146, 0.5937, 0.9739], ["Ba", 0.7688, 0.6641, 0.921], ["O", 0.8188, 0.3501, 0.7549], ["Y", 0.7647, 0.2991, 0.9441], ["Ba", 0.2564, 0.0944, 0.5015], ["Y", 0.5103, 0.5247, 0.9271], ["O", 0.665, 0.4246, 0.9178], ["O", 0.5948, 0.1039, 0.4363], ["Ba", 0.9505, 0.8274, 0.7791], ["Y", 0.5625, 0.0469, 0.8316], ["Ba", 0.6671, 0.0933, 0.6434], ["Ba", 0.7188, 0.9369, 0.7286], ["O", 0.6406, 0.8643, 0.4937], ["O", 0.1585, 0.812, 0.7711], ["O", 0.7143, 0.0797, 0.5227], ["O", 0.4602, 0.4699, 0.6161], ["Ba", 0.8997, 0.9959, 0.5489], ["Ba", 0.953, 0.8995, 0.6459], ["Y", 0.8475, 0.1047, 0.8458], ["Ba", 0.3222, 0.7732, 0.567], ["O", 0.6509, 0.885, 0.5798], ["O", 0.5655, 0.6721, 0.8922], ["Ba", 0.378, 0.8352, 0.9046], ["O", 0.6464, 0.3114, 0.6279], ["O", 0.4338, 0.4314, 0.8784], ["Y", 0.6984, 0.7379, 0.5435], ["Ba", 0.6328, 0.3627, 0.8513], ["O", 0.6098, 0.6343, 0.9768], ["Ba", 0.9246, 0.5853, 0.5879], ["O", 0.2913, 0.0599, 0.7657], ["O", 0.2085, 0.3064, 0.7628], ["O", 0.8624, 0.1109, 0.6096], ["O", 0.3653, 0.1619, 0.6808], ["O", 0.3353, 0.9072, 0.7113], ["Y", 0.211, 0.7101, 0.8211], ["Ba", 0.3487, 0.4756, 0.7739], ["Y", 0.0807, 0.7292, 0.9042], ["O", 0.3843, 0.873, 0.977], ["Y", 0.7834, 0.6833, 0.682], ["O", 0.9337, 0.6819, 0.6477], ["Y", 0.5824, 0.8313, 0.634], ["O", 0.0476, 0.7818, 0.8467], ["Ba", 0.0742, 0.1984, 0.6088], ["O", 0.4786, 0.1968, 0.5289], ["O", 0.2874, 0.8907, 0.8362], ["O", 0.9229, 0.3788, 0.6072], ["O", 0.1206, 0.1263, 0.4394], ["O", 0.5325, 0.4415, 0.4707], ["O", 0.4645, 0.2022, 0.8368], ["Y", 0.0124, 0.4641, 0.9464], ["Ba", 0.5017, 0.509, 0.5442], ["Y", 0.6711, 0.0365, 0.9149], ["O", 0.9653, 0.5739, 0.9011], ["O", 0.8408, 0.8579, 0.4364], ["O", 0.7398, 0.1934, 0.8952], ["O", 0.7497, 0.5513, 0.8177], ["O", 0.7597, 0.5846, 0.5091], ["O", 0.378, 0.8821, 0.435], ["Ba", 0.3797, 0.2097, 0.9004], ["O", 0.52, 0.9555, 0.7794], ["Ba", 0.7786, 0.2781, 0.5723], ["O", 0.3373, 0.2661, 0.459], ["Y", 0.7343, 0.9988, 0.468], ["Y", 0.5232, 0.2535, 0.4747], ["Ba", 0.9587, 0.4975, 0.8353], ["Y", 0.7347, 0.4836, 0.463], ["Y", 0.6312, 0.5082, 0.6328], ["O", 0.5054, 0.7076, 0.5355], ["O", 0.1421, 0.905, 0.9105], ["O", 0.1683, 0.995, 0.6407], ["Ba", 0.132, 0.0041, 0.7165], ["Ba", 0.5096, 0.3609, 0.6949], ["O", 0.6454, 0.1537, 0.7142], ["O", 0.2019, 0.1585, 0.8546], ["O", 0.3889, 0.795, 0.6327], ["O", 0.7257, 0.2895, 0.4631], ["Ba", 0.5856, 0.6982, 0.8234], ["O", 0.6419, 0.1658, 0.9733], ["O", 0.0785, 0.1651, 0.5353], ["O", 0.5014, 0.0269, 0.8934], ["O", 0.9245, 0.4734, 0.4555], ["Ba", 0.9718, 0.243, 0.4799], ["O", 0.3987, 0.9281, 0.5207]]}, "structure_after_r2scan": {"lattice_angstrom": [[11.81, 0.0, 0.0], [0.0, 11.81, 0.0], [0.0, 0.0, 35.844]], "sites_fractional": [["In", 0.99, 0.998, 0.4217], ["In", 0.239, 0.2232, 0.4122], ["In", 0.0218, 0.5277, 0.4111], ["In", 0.2671, 0.7402, 0.417], ["In", 0.48, 0.9938, 0.4049], ["In", 0.7137, 0.2295, 0.408], ["In", 0.4969, 0.5485, 0.4237], ["In", 0.7468, 0.7526, 0.4043], ["P", 0.1272, 0.374, 0.3745], ["P", 0.3673, 0.1268, 0.366], ["P", 0.1223, 0.8729, 0.3785], ["P", 0.3753, 0.6215, 0.3692], ["P", 0.6085, 0.3853, 0.3744], ["P", 0.8712, 0.1224, 0.3744], ["P", 0.6186, 0.8773, 0.3671], ["P", 0.879, 0.6239, 0.368], ["In", 0.9975, 0.2503, 0.3316], ["In", 0.2392, 0.9906, 0.3309], ["In", 0.0053, 0.7558, 0.331], ["In", 0.2486, 0.4958, 0.3299], ["In", 0.5022, 0.2551, 0.3294], ["In", 0.7524, 0.0022, 0.3292], ["In", 0.4963, 0.746, 0.3282], ["In", 0.7459, 0.4938, 0.3308], ["P", 0.125, 0.125, 0.2883], ["P", 0.375, 0.375, 0.2883], ["P", 0.125, 0.625, 0.2883], ["P", 0.375, 0.875, 0.2883], ["P", 0.625, 0.125, 0.2883], ["P", 0.875, 0.375, 0.2883], ["P", 0.625, 0.625, 0.2883], ["P", 0.875, 0.875, 0.2883], ["In", 0.0, 0.0, 0.2471], ["In", 0.25, 0.25, 0.2471], ["In", 0.0, 0.5, 0.2471], ["In", 0.25, 0.75, 0.2471], ["In", 0.5, 0.0, 0.2471], ["In", 0.75, 0.25, 0.2471], ["In", 0.5, 0.5, 0.2471], ["In", 0.75, 0.75, 0.2471], ["P", 0.125, 0.375, 0.2059], ["P", 0.375, 0.125, 0.2059], ["P", 0.125, 0.875, 0.2059], ["P", 0.375, 0.625, 0.2059], ["P", 0.625, 0.375, 0.2059], ["P", 0.875, 0.125, 0.2059], ["P", 0.625, 0.875, 0.2059], ["P", 0.875, 0.625, 0.2059], ["In", 0.0, 0.25, 0.1647], ["In", 0.25, 0.0, 0.1647], ["In", 0.0, 0.75, 0.1647], ["In", 0.25, 0.5, 0.1647], ["In", 0.5, 0.25, 0.1647], ["In", 0.75, 0.0, 0.1647], ["In", 0.5, 0.75, 0.1647], ["In", 0.75, 0.5, 0.1647], ["P", 0.125, 0.125, 0.1236], ["P", 0.375, 0.375, 0.1236], ["P", 0.125, 0.625, 0.1236], ["P", 0.375, 0.875, 0.1236], ["P", 0.625, 0.125, 0.1236], ["P", 0.875, 0.375, 0.1236], ["P", 0.625, 0.625, 0.1236], ["P", 0.875, 0.875, 0.1236], ["In", 0.0027, 0.9951, 0.0817], ["In", 0.2516, 0.2494, 0.08], ["In", 0.0054, 0.4931, 0.0796], ["In", 0.2534, 0.7443, 0.0823], ["In", 0.4996, 0.0, 0.0818], ["In", 0.7539, 0.2503, 0.0829], ["In", 0.4981, 0.5008, 0.0827], ["In", 0.7491, 0.7555, 0.0826], ["P", 0.1403, 0.375, 0.0334], ["P", 0.3783, 0.1226, 0.0384], ["P", 0.1266, 0.8645, 0.0404], ["P", 0.3718, 0.6168, 0.0401], ["P", 0.6271, 0.3761, 0.0429], ["P", 0.8853, 0.1315, 0.041], ["P", 0.6262, 0.8803, 0.0393], ["P", 0.8763, 0.631, 0.043], ["In", 0.0382, 0.2172, 0.9973], ["In", 0.2629, 0.9783, 0.0001], ["In", 0.0237, 0.7185, 0.9995], ["In", 0.2813, 0.4946, 0.9866], ["In", 0.5045, 0.2565, 0.0001], ["In", 0.7358, 0.0315, 0.0032], ["In", 0.4915, 0.7512, 0.0019], ["In", 0.7252, 0.5295, 0.0058], ["O", 0.4597, 0.2302, 0.7552], ["Y", 0.5468, 0.0109, 0.5472], ["O", 0.9618, 0.2691, 0.9467], ["Y", 0.3509, 0.9741, 0.6486], ["Y", 0.1233, 0.9736, 0.8499], ["Y", 0.0646, 0.233, 0.8868], ["O", 0.2404, 0.6806, 0.8807], ["O", 0.8063, 0.9798, 0.9539], ["Ba", 0.415, 0.2543, 0.6024], ["O", 0.1892, 0.5223, 0.8254], ["O", 0.6965, 0.6056, 0.5891], ["Y", 0.2645, 0.5005, 0.8825], ["O", 0.9147, 0.0424, 0.4725], ["O", 0.7211, 0.9688, 0.8596], ["O", 0.2334, 0.3264, 0.6344], ["Y", 0.4571, 0.0648, 0.7244], ["Y", 0.6514, 0.2512, 0.7617], ["Y", 0.3168, 0.1976, 0.7974], ["O", 0.8873, 0.7805, 0.5435], ["O", 0.7472, 0.8527, 0.6622], ["O", 0.9468, 0.28, 0.8452], ["O", 0.3233, 0.4655, 0.7004], ["O", 0.7434, 0.4942, 0.6873], ["O", 0.7041, 0.1527, 0.8083], ["Y", 0.338, 0.8804, 0.7752], ["Ba", 0.4051, 0.7026, 0.6996], ["O", 0.3371, 0.57, 0.9391], ["Y", 0.2316, 0.2914, 0.6966], ["O", 0.8351, 0.4674, 0.966], ["Ba", 0.2637, 0.5236, 0.6274], ["Y", 0.9997, 0.9756, 0.9413], ["Ba", 0.0051, 0.2291, 0.77], ["O", 0.653, 0.6294, 0.4328], ["O", 0.9661, 0.7894, 0.9503], ["Y", 0.743, 0.5133, 0.7551], ["O", 0.413, 0.365, 0.9674], ["O", 0.5941, 0.663, 0.6659], ["Y", 0.4755, 0.7999, 0.4833], ["O", 0.9851, 0.0305, 0.8093], ["O", 0.3809, 0.6495, 0.4573], ["O", 0.9844, 0.0639, 0.8891], ["O", 0.4669, 0.0437, 0.6021], ["O", 0.2841, 0.56, 0.5492], ["O", 0.1469, 0.3847, 0.9101], ["O", 0.5816, 0.4357, 0.7594], ["O", 0.1257, 0.0771, 0.9753], ["O", 0.132, 0.6361, 0.4411], ["O", 0.7812, 0.6981, 0.7424], ["O", 0.0616, 0.2283, 0.6964], ["Ba", 0.8645, 0.3171, 0.6744], ["Ba", 0.2551, 0.4948, 0.4852], ["O", 0.9313, 0.9358, 0.7157], ["O", 0.3867, 0.6937, 0.7873], ["Ba", 0.9343, 0.7061, 0.4815], ["O", 0.5342, 0.9505, 0.6771], ["O", 0.1138, 0.5874, 0.9744], ["Ba", 0.77, 0.6675, 0.921], ["O", 0.8193, 0.3447, 0.7534], ["Y", 0.7642, 0.2951, 0.9434], ["Ba", 0.2563, 0.095, 0.5024], ["Y", 0.5104, 0.5248, 0.9253], ["O", 0.659, 0.4167, 0.9179], ["O", 0.5941, 0.1048, 0.436], ["Ba", 0.9543, 0.8263, 0.7774], ["Y", 0.5646, 0.044, 0.8304], ["Ba", 0.6661, 0.0886, 0.6419], ["Ba", 0.7182, 0.9324, 0.728], ["O", 0.643, 0.8639, 0.4931], ["O", 0.1623, 0.8057, 0.7692], ["O", 0.7118, 0.0807, 0.5231], ["O", 0.4628, 0.4707, 0.6158], ["Ba", 0.9035, 0.998, 0.5484], ["Ba", 0.9526, 0.8991, 0.6458], ["Y", 0.8496, 0.1036, 0.845], ["Ba", 0.3233, 0.7714, 0.5666], ["O", 0.6462, 0.8844, 0.5798], ["O", 0.5671, 0.6734, 0.892], ["Ba", 0.378, 0.8347, 0.9031], ["O", 0.6472, 0.3108, 0.6275], ["O", 0.4334, 0.4348, 0.876], ["Y", 0.6988, 0.7406, 0.544], ["Ba", 0.6339, 0.361, 0.8499], ["O", 0.6071, 0.631, 0.9759], ["Ba", 0.9222, 0.5845, 0.588], ["O", 0.29, 0.0565, 0.7652], ["O", 0.2109, 0.303, 0.7615], ["O", 0.8635, 0.1079, 0.609], ["O", 0.3659, 0.1582, 0.6795], ["O", 0.337, 0.9065, 0.7105], ["Y", 0.2122, 0.7084, 0.82], ["Ba", 0.351, 0.4727, 0.7737], ["Y", 0.0791, 0.7306, 0.902], ["O", 0.3826, 0.8699, 0.9763], ["Y", 0.7879, 0.6792, 0.6822], ["O", 0.9377, 0.6801, 0.6477], ["Y", 0.5845, 0.822, 0.6343], ["O", 0.0491, 0.7836, 0.8451], ["Ba", 0.0748, 0.1971, 0.6098], ["O", 0.4737, 0.1941, 0.5277], ["O", 0.2873, 0.888, 0.8352], ["O", 0.9206, 0.3775, 0.6066], ["O", 0.1198, 0.124, 0.4392], ["O", 0.5326, 0.4408, 0.4702], ["O", 0.4675, 0.1999, 0.8357], ["Y", 0.0107, 0.4633, 0.945], ["Ba", 0.5078, 0.5098, 0.5446], ["Y", 0.6726, 0.0331, 0.9135], ["O", 0.9649, 0.574, 0.9], ["O", 0.8442, 0.8603, 0.4364], ["O", 0.741, 0.1906, 0.8943], ["O", 0.7479, 0.5442, 0.8167], ["O", 0.7568, 0.5795, 0.5108], ["O", 0.3799, 0.8815, 0.4343], ["Ba", 0.3827, 0.2085, 0.899], ["O", 0.5216, 0.9524, 0.7784], ["Ba", 0.7784, 0.2748, 0.5719], ["O", 0.3363, 0.2659, 0.4585], ["Y", 0.7333, 0.003, 0.469], ["Y", 0.5204, 0.2533, 0.4742], ["Ba", 0.9585, 0.4957, 0.834], ["Y", 0.7341, 0.4828, 0.4636], ["Y", 0.6334, 0.5065, 0.6334], ["O", 0.5082, 0.7079, 0.5348], ["O", 0.1436, 0.9045, 0.91], ["O", 0.1702, 0.9939, 0.6391], ["Ba", 0.1347, 0.0044, 0.7148], ["Ba", 0.5099, 0.3556, 0.6938], ["O", 0.6457, 0.1484, 0.7127], ["O", 0.2045, 0.1573, 0.8542], ["O", 0.3898, 0.7927, 0.6318], ["O", 0.7279, 0.289, 0.4626], ["Ba", 0.5879, 0.6952, 0.8225], ["O", 0.643, 0.1644, 0.9727], ["O", 0.0762, 0.1621, 0.5347], ["O", 0.5034, 0.0243, 0.8919], ["O", 0.924, 0.4789, 0.4559], ["Ba", 0.9736, 0.2458, 0.4792], ["O", 0.398, 0.9261, 0.5199]]}, "definitions": "The barrier for holes is the channel's valence edge less the insulator's, and that for electrons is the insulator's conduction edge less the channel's. By our own rule, the glass's valence edge passes over one filled level for every 20 anions, which in oxides usually puts it 0.2 to 0.7 eV under the highest, and with nitrogen can put it further. Its conduction edge passes over up to as many empty levels that are spread over fewer than ten atoms.", "run_times": ["r²SCAN and HSE06 on the channel's crystal in our DFT code (8 atoms): 28 s on 16 vCPUs (AMD EPYC).", "melt, quench and vibrations of the glass with PET-MAD, 6 runs (90 atoms): 1,698 to 1,797 s each on 4 vCPUs (AMD EPYC).", "r²SCAN relaxation of the glass in our DFT code, 6 runs (90 atoms): 256 to 792 s each on 16 vCPUs (AMD EPYC, Intel Xeon).", "levels of the glass in our DFT code, once with HSE06 and twice with dielectric-dependent PBE0, 6 runs (90 atoms): 210 to 489 s each on 16 vCPUs (AMD EPYC).", "melt and quench of the insulator on the channel with PET-MAD, 10 runs (226 atoms): 480 to 1,167 s each on 16 vCPUs (AMD EPYC, Intel Xeon).", "r²SCAN relaxation of the stack in our DFT code, 10 runs (226 atoms): 223 to 738 s each on 16 vCPUs (AMD EPYC, Intel Xeon)."]}